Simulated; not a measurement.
{"molecule": "B(CF3)2", "what": "The cross section and rate for the ionisation of bis(trifluoromethyl)boron by electrons, with its polarisability, in the gas", "formula": "C2BF6", "ligands": {"CF3": "trifluoromethyl"}, "about": "Each species is calculated as one molecule in vacuum, in its lowest form found. Molecules are chosen to fill series, and some have never been made.", "series": ["The ions of M(CF3)2, in the gas", "The ions of BX2, in the gas", "The ions of B(CF3)ₙ, in the gas"], "method": {"structure": "The lowest form found of the neutral, a doublet, from starts that the learned potential OrbMol-v2 proposed. It was relaxed in ωB97X-D3(BJ), in PySCF.", "cross_section": "The binary-encounter-Bethe (BEB) model of Kim and Rudd (Phys. Rev. A 50, 3954), a formula with no fitted constant, on the binding and kinetic energies of Hartree–Fock orbitals from PySCF 2.15.1. Those are in def2-TZVP. The level with the largest share (100%) of the orbital that ωB97X-D3(BJ)'s ion lacks is moved to ωB97M-V's vertical ionisation energy, as is any that lies above that, and the others keep Hartree–Fock's energies, which are often too deep. The rates depend strongly on those levels, so they're rougher than the peak. It's the total over all the ions that a collision gives, but leaves out excitation followed by autoionisation. Orbitals of like energies are listed together.", "on_G₀W₀'s_levels": "The same sum, on ωB97X-D3(BJ)'s orbitals in that basis, with their binding energies from PySCF's G₀W₀ (density-fitted, by analytic continuation), and with no level moved. Each estimates a band of the photoelectron spectrum, without spin–orbit coupling, though beyond about 20 eV a real band often breaks up into satellites. Levels that DFT puts deeper than 40 eV only keep DFT's energies, and are marked so. A level's make-up is Löwdin's, in the free atoms' orbitals. Each spin has levels of its own, which only roughly stand for the ion's multiplets.", "dipole_and_polarisability": "ωB97M-V without its VV10 term, in PySCF, with all electrons in x2c-TZVPPall and diffuse functions. The polarisability is the electronic part alone, from the dipole in small static fields."}, "checks_against_measurements": ["On 13 measured peak cross sections of main-group molecules (etchants, CO2 and halides of Si, Ga, Ge and Sn), BEB on Hartree–Fock's levels is off by a mean of 1.54 Å² (20.6%), and it misses the limits that were set beforehand (20% in values, 50% in their differences, and 85% of those with the right sign). Its mean signed error is -9.8%, and its largest is 3.71 Å². Its differences between related molecules are 38% off, and 10 of the 11 that are clearly not zero have the right sign. On those 13, BEB on G₀W₀'s levels is off by 22.7%, and misses the limits too. On 7 more (alcohols, oxides of nitrogen and C2H2), which are too few to judge, the two are off by 12.5% and 20.6%, or 16.1% and 19.5% with a rough value for SiMe4.", "The rates, and the cross sections away from the peak, aren't checked.", "On 240 measured photoelectron bands up to 20 eV, of 50 small closed-shell molecules with no metal (matched in order), G₀W₀ is off by a mean of 0.24 eV (1.6%) and at most 1.0 eV, which passes the limit of 3% that was set beforehand. On 58 measured first bands of closed shells, many with heavy atoms, G₀W₀ is off by a mean of 0.15 eV (1.3%) and at most 0.5 eV, which passes the limit of 3% that was set beforehand. Radicals' aren't checked.", "On 16 measured polarisabilities (of hydrides, halides, three metallocenes and OsO4), ωB97M-V is off by a mean of 0.31 Å³ (3.6%), which passes the limit of 6% that was set beforehand, as do its trends. It had no case like this one, so this counts as unchecked."], "vertical_ionisation_energy_eV": {"ωB97M-V": 10.35, "PBE0-D3(BJ)": 10.53, "r²SCAN-D4": 10.44, "B2GP-PLYP-D3(BJ)": 10.56, "CCSD(T)": 10.53}, "Hartree–Fock_orbitals_[binding_eV,kinetic_eV,electrons]": [[11.9, 33.7, 1, "moved to the ionisation energy"], [15.2, 68.2, 2], [17.0, 74.9, 1], [17.8, 75.0, 1], [18.3, 93.8, 6], [18.6, 90.5, 6], [19.8, 84.9, 8], [22.8, 73.1, 10], [24.0, 60.6, 2], [27.0, 78.1, 2], [27.7, 69.1, 2], [44.9, 105.2, 8], [47.4, 91.5, 4], [210.0, 296.8, 2], [313.4, 436.5, 4], [717.2, 1013.4, 12]], "BEB_cross_section_Å²": {"12 eV": 0.0984, "15 eV": 0.272, "20 eV": 0.852, "30 eV": 3.51, "50 eV": 7.01, "70 eV": 8.64, "100 eV": 9.5, "200 eV": 8.96, "500 eV": 6.04, "1000 eV": 3.88}, "its_peak": {"eV": 120, "Å²": 9.61}, "BEB_rate_coefficient_for_Maxwellian_electrons_m³_per_s": {"kT = 2 eV": {"value": 5e-17, "with_the_methods'_highest_and_lowest_ionisation_energies": [4.5e-17, 5e-17]}, "kT = 3 eV": {"value": 4.8e-16, "with_the_methods'_highest_and_lowest_ionisation_energies": [4.5e-16, 4.8e-16]}, "kT = 5 eV": {"value": 4.3e-15, "with_the_methods'_highest_and_lowest_ionisation_energies": [4.2e-15, 4.3e-15]}, "kT = 10 eV": {"value": 3.5e-14, "with_the_methods'_highest_and_lowest_ionisation_energies": [3.4e-14, 3.5e-14]}}, "on_G₀W₀'s_levels": {"G₀W₀_levels_[binding_eV,kinetic_eV,electrons,make-up]": [[10.8, 35.9, 1, "61% B 2p"], [13.8, 74.1, 2, "57% F 2p"], [15.3, 79.5, 1, "73% F 2p"], [15.8, 79.7, 1, "75% F 2p, 20% B 2s"], [15.8, 96.5, 4, "100% F 2p"], [16.4, 91.9, 7, "98% F 2p"], [16.5, 89.4, 1, "96% F 2p"], [17.4, 85.2, 8, "99% F 2p"], [20.2, 65.8, 2, "62% F 2p, 26% C 2p"], [20.7, 75.5, 8, "72% F 2p"], [21.6, 60.1, 2, "51% F 2p, 32% C 2p"], [24.2, 81.8, 2, "52% F 2p, 21% C 2s"], [24.7, 70.4, 2, "36% F 2p, 22% C 2s"], [38.6, 105.6, 8, "82% F 2s"], [40.0, 89.5, 1, "68% F 2s, 20% C 2s", "DFT's"], [41.1, 90.0, 3, "67% F 2s"], [189.5, 296.3, 2, "99% B 1s", "DFT's"], [286.8, 435.9, 4, "99% C 1s", "DFT's"], [675.3, 1012.8, 12, "100% F 1s", "DFT's"]], "BEB_cross_section_Å²": {"12 eV": 0.0649, "15 eV": 0.264, "20 eV": 1.46, "30 eV": 4.85, "50 eV": 8.81, "70 eV": 10.5, "100 eV": 11.4, "200 eV": 10.5, "500 eV": 6.98, "1000 eV": 4.46}, "its_peak": {"eV": 114, "Å²": 11.4}, "BEB_rate_coefficient_for_Maxwellian_electrons_m³_per_s": {"kT = 2 eV": 5.2e-17, "kT = 3 eV": 6.1e-16, "kT = 5 eV": 6e-15, "kT = 10 eV": 4.7e-14}, "agreement": "Its first level, at 10.75 eV, is 4% above ωB97M-V's vertical ionisation energy. Its peak is 19% above that on Hartree–Fock's levels, and its rate at kT = 3 eV is 27% above theirs."}, "in_ωB97M-V": {"dipole_moment_D": 1.03, "mean_polarisability_Å³": 6.88}, "atoms_in_ωB97X-D3(BJ)_Å": "B 0.000 0.000 0.000; F 0.883 2.199 0.674; C 0.181 1.565 -0.284; F -1.066 2.093 -0.305; F 0.766 1.849 -1.457; F 1.053 -0.764 1.979; C -0.190 -0.631 1.458; F -0.768 -1.841 1.467; F -0.904 0.155 2.286", "run_times": ["ωB97X-D3(BJ) relaxations of a neutral species, with its vibrations, and its single points in four functionals and with spin–orbit coupling, and its ions at that structure, its Hartree–Fock orbitals and its dipole in small fields, in PySCF (9 atoms): 917 s on 8 vCPUs (AMD EPYC).", "ωB97X-D3(BJ) single points of a neutral and its cation, with the neutral's Hartree–Fock orbitals and G0W0 levels, in PySCF (9 atoms): 119 s on 4 vCPUs (AMD EPYC)."]}